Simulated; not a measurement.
{"formula": "Ta5Cr4Rh", "space_group": "P4/mmm", "property": "optical response and colour of a metal", "method": {"name": "r²SCAN", "program": "dft", "known_error": "In our tests on 21 metals, its reflectance near 633 nm missed the measured one by 4 percentage points in the median, but by 19 to 28 in copper, TiN and AuAl₂, and in an earlier test by 38 in VN."}, "notes": ["The spectrum is that of independent particles, without local fields or spin–orbit coupling. The free electrons' damping isn't calculated, but taken as 0.1 eV. The transitions between bands are smeared by 0.1 eV, and their lifetimes, which would smooth peaks and dips, are left out.", "A reflectance is a flat surface's at normal incidence, and the colour is that of its mirror reflection in daylight. They and ε are means over polarisations. The film is free-standing and has that mean ε, and the sunlight is AM1.5G. The sphere is far smaller than the wavelength, and a value for a range is a mean over photon energy.", "These are the figures of the magnetic order that is given, and can change much with that order. The plasma energy and colour can be far off if the moments are false.", "The lowest plasmon is taken as the first energy at which ε₁ rises through zero with an ε₂ under 2, or under 5 if that zero is sharp. The strongest peak of energy loss can lie far higher. Over 8 eV ε₁ often grazes zero, so the plasmon can be many eV wide, and another zero could have counted. Its energy hasn't been tested against measurement.", "The remaining notes are on the crystal's structure and ground state.", "r²SCAN puts the magnetic metals Cr, Fe and Co too low in energy beside many of their compounds, so one that has been made can seem unstable, most of all where that element is among its competing phases.", "r²SCAN can give a metal moments that are too large, or that the real one lacks, and can choose the wrong order."], "caution": "The crystal's structure or ground state is in some doubt; see the notes after the results.", "values": {"unscreened_plasma_energy_of_free_electrons_eV": 4.07, "least_unscreened_plasma_energy_over_polarisations_eV": 2.95, "polarisation_of_plasmon_and_onset": "across c", "lowest_plasmon_eV": 22.37, "interband_onset_eV": null, "reflectance_percent": {"450 nm": 55, "550 nm": 56, "633 nm": 54, "650 nm": 54}, "permittivity_at_633_nm": {"ε1": 8.6, "ε2": 27}, "interband_ε2": {"0.5 eV": 78, "0.75 eV": 53, "1 eV": 43, "1.25 eV": 32, "1.5 eV": 27, "2 eV": 27, "3 eV": 23, "5 eV": 15}, "colour_CIELAB": {"L*": 79, "a*": -1, "b*": 1, "C*": 1}, "sunlight_absorbed_by_an_opaque_piece_percent": 41, "daylight_through_a_10_nm_film_percent": 16, "width_of_hyperbolic_range_eV": 0.0, "absorption_of_a_small_sphere_in_water_um2_per_um3": {"400 to 700 nm": 9.4, "700 to 1350 nm": 4.5}, "mean_interband_ε2_from_800_to_2500_nm": 44}, "structure": {"cell": {"a": 3.102, "c": 15.564}, "sites": [["Ta", "1a", 0, 0, 0], ["Ta", "2g", 0, 0, 0.1993], ["Ta", "2g", 0, 0, 0.3925], ["Cr", "2h", 0.5, 0.5, 0.0992], ["Cr", "2h", 0.5, 0.5, 0.3001], ["Rh", "1d", 0.5, 0.5, 0.5]], "relaxed_in": "r²SCAN", "starting_structure": "a calculated one from the Alexandria database"}, "ground_state": {"method": "r²SCAN", "program": "dft", "energy_above_hull_meV_per_atom": 87, "magnetic_order": "ferromagnetic", "kind_of_order_is_decided_in_this_method": false}, "notes_on_the_results": {"notes": ["The free electrons' plasma energy is 4.07 eV (4.5 across c and 3.0 along c). The plasmon is given for light polarised across c, where the crystal conducts best. That polarisation's ε₁ first rises through zero at 1.20 eV, but with an ε₂ of 35 that is too damped to count as a plasmon. The lowest zero that is sharp, or has little loss, is the plasmon at 22.37 eV.", "For light polarised across c, the ε₂ of the transitions between bands is already over 1 at 0.3 eV, the lowest energy that is looked at, so no onset is given. A clear window, in which it stays under 1 just above the plasmon, is looked for only where the plasmon lies under 5 eV.", "The absorption of a small sphere of it in water has no strong, clear peak between 0.5 and 5 eV, but rises to 36 μm² per μm³ by 5 eV. The sphere's plasmon needs ε₁ near −3.5 and a small ε₂.", "From 1.21 eV to 1.34 eV, ε₁ is negative for one polarisation and positive for another, and that is the widest of several such stretches. But to count as hyperbolic it has to be larger in size than ε₂ in both, and no such range is 0.05 eV wide. Within that stretch it comes nearest at 1.30 eV, where ε is 0.76 + 34i across c and −1.9 + 29i along c.", "The remaining notes are on the crystal's structure and ground state.", "The magnetic order is undecided, since the lowest states are too close to rank with confidence."]}, "run_times": {"this_property": ["r²SCAN single point with independent-particle optics (10 atoms, 576 k-points, 288-point k-mesh for the optics, 167 bands, k·p interpolation between the k-points, spin-polarised): 4.1 min on 4 vCPUs (Intel Xeon)."]}}